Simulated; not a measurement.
{"film": "porous organosilicate glass (SiCOH) with two methyl groups to three Si", "gas": "CO", "method": "Plane-wave PAW DFT in VASP 6.6.1, at Γ, in fixed periodic cells with one neutral molecule or atom of the gas. The learned potential PET-MAD-S 1.6, with D3, proposed the sites and paths, and chose the optimiser's steps. Any structure here was then relaxed on r²SCAN+rVV10's own forces, with a cutoff of 400 eV and VASP's standard PAW datasets for most non-metals. Those settings also gave the vibrations, and leave multiple bonds such as N₂'s about 1% too long. Energies are single points at those structures, with more accurate datasets and a cutoff of 600 eV, in r²SCAN+rVV10, rev-vdW-DF2, PBE0-D3(BJ) and r²SCAN. The last lacks long-range dispersion, and any of them may prefer another site or path than the first's. Spin is assumed to be absent. Energies have no zero-point or thermal term, unless they say so.", "cells": "The film is modelled by 5 periodic cells, with no surface, which were chosen from 12 for a low energy and a wide gap. Each was built from chosen groups, with no dangling bond, by Wooten, Winer and Weaire's bond switching on our own rough springs, at a chosen 1.12 g/cm³ and around a pore about 1 nm wide, so its chemistry is assumed, and a deposited film has more defects. The learned potential PET-MAD-S 1.6 then relaxed each, with or without a brief anneal, and kept whichever of 50 or more local disturbances lowered it, and r²SCAN+rVV10 relaxed it to zero stress. This case tried 5 of them, with their atoms relaxed again in VASP.", "check_against_measurements": "This case has no verdict of its own. r²SCAN+rVV10's medians, with zero-point energy, were compared with measurements by marks that were set beforehand. Plain, melt-quenched amorphous SiO₂ passes, against silica glass. For He, Ne, H₂, O₂, Ar and N₂ the barriers to diffusion are off by 0.11 eV (14%) on average, and the permeabilities, at 200 to 1,000 °C, by a factor of 5. With Kr too, the permeabilities' activation energies are off by 0.16 eV (19%). Ar's barriers are too high, and O₂'s and N₂'s too low. SiO₂ of ordinary density that was built by bond switching is too open: its permeabilities are about 30 times too high, and their activation energies just miss their mark of 25%. A looser set of four barriers to diffusion, whose real films may differ from these cells, is off by 44%, and misses its mark of 35%. He's in amorphous ZrSiO₄ is within 1%, and water's is too low by under 10% in SiO₂ and by about a quarter in porous SiCOH, but H₂'s in hydrogenated carbon is six times too high. Against membranes that probably have pores or defects, with no mark, the activation energies of He and H₂ in SiC:H are six to eight times too high, and in the most methylated SiCOH, He's is about 20% too high and CO₂'s a third of the measured one. So a deposited film may pass a gas far more easily than these cells do.", "known_errors": "These are of the barrier to permeation in r²SCAN+rVV10, with percentages of the values' mean size. A case's cells scatter by 0.42 eV (37%) on average, as a standard deviation, so a median of five is itself rough. In cells of 22 films, nearly all of light elements, eight k-points or single points in a second code (our DFT code) each moved it by under 0.01 eV (under 1%) on average. Relaxing at the final settings moved it by 0.02 eV (1%), mostly through one cell that fell by a fifth. In the learned potential, eight copies of the cell with one molecule lowered it by 0.04 eV (3%) on average, and by up to 0.12 eV, in the 20 that converged. A harder search from another seed gave the same value, to 0.03 eV, in 24 of 28 cells, a lower one in two, a higher one in one, and no path in one. ", "film_alone": {"atoms_in_a_cell": {"Si": 27, "C": 18, "O": 45, "H": 54}, "density_g_per_cm3": 1.32, "median_gap_at_Γ_eV": {"r²SCAN+rVV10": 6.24, "rev-vdW-DF2": 5.26, "PBE0-D3(BJ)": 7.77, "r²SCAN": 6.38}}, "definitions": "A cell's path is the lowest that was found on which the gas can go on without end, in any one direction, through the periodic film. A window is a narrow place between two voids, and a top is a maximum of the energy along a path. The barrier to permeation is the highest top's energy minus the free gas's, and is negative where the whole path lies below that. The barrier to diffusion is that top's energy minus the cell's lowest site's, for a gas that has come to equilibrium among the sites. The gas has to stay whole, with no new covalent bond, though it may bind to a metal's ion, and H₂O, NH₃, HF and H₂ to any cation. Nothing here includes pinholes, cracks, grain boundaries, pores wider than a cell or transport after a reaction, any of which can carry far more in a real film. The potential searched the windows, dropping any hop in which the gas reacts, and it alone shows that a path joins up. DFT converged those of its tops that could be the highest, and their rivals, and then relaxed to both sides of the highest. A ring is a loop of the film's bonds at that top. The gas is followed in straight lines from the top to the minima on both sides, and may cross the smallest ring well before or after the top, which counts only if that ring is still whole. A larger ring is also named if one was found around the gas at the top. A top's lowest vibration is taken for the one along the path, and is left out. The gas's vibrations are harmonic, with the film held. One whose force constant is negative or under 0.05 eV/Å² is listed as soft, and is raised to that wherever it's used. The film's strain energy is that of its atoms as they stand, with the gas taken away, minus the relaxed film's. Two of the film's atoms count as bonded up to 0.33 Å beyond their covalent radii's sum, but not a metal to a metal, Si or Ge, nor two cations that only share an edge. A bond is listed as broken or made only if their distance also changes by more than 0.5 Å.", "cells_with_a_value": 5, "doubts": ["Some of these results are doubtful; see the notes after them."], "median_barrier_to_permeation_eV": {"r²SCAN+rVV10": -0.13, "rev-vdW-DF2": -0.12, "PBE0-D3(BJ)": -0.15, "r²SCAN": -0.03}, "methods_with_dispersion_agree_on_that": {"on_the_sign": true, "spread_eV": 0.03, "as_a_percent_of_r²SCAN+rVV10's": 23}, "median_barrier_to_diffusion_eV": {"r²SCAN+rVV10": 0.11, "rev-vdW-DF2": 0.1, "PBE0-D3(BJ)": 0.09, "r²SCAN": 0.04}, "r²SCAN+rVV10's_medians_with_the_gas's_zero-point_energy_eV": {"permeation": -0.12, "diffusion": 0.1}, "rough_permeability": {"about": "By transition-state theory at each cell's highest top alone: (kT/h) × (q_top/q_gas) × exp(−E/kT) × L²/(3V) ÷ RT. E is the barrier to permeation with no zero-point energy, L the path's repeat and V the cell's volume. q_top is the partition function of the gas's vibrations there, less the lowest, and q_gas the free ideal gas's in a unit volume, both from the bottoms of their wells. Every method takes r²SCAN+rVV10's vibrations. For a dilute gas, the flux through a film is this times the difference in pressure, divided by the thickness. It leaves out other paths and tops, tunnelling, the film's own motion and any change in the film on heating. It's therefore uncertain by a power of ten at best, and by many where the barrier is high, the film is cold or the cells differ.", "median_log10_of_mol_per_m_s_Pa": {"25 °C": {"r²SCAN+rVV10": -11.7, "rev-vdW-DF2": -11.6, "PBE0-D3(BJ)": -11.3, "r²SCAN": -13.3}, "200 °C": {"r²SCAN+rVV10": -12.1, "rev-vdW-DF2": -12.0, "PBE0-D3(BJ)": -11.8, "r²SCAN": -13.2}, "400 °C": {"r²SCAN+rVV10": -12.3, "rev-vdW-DF2": -12.1, "PBE0-D3(BJ)": -12.0, "r²SCAN": -13.1}}, "r²SCAN+rVV10's_in_each_cell": {"25 °C": [-11.7, -11.5, -12.0, -11.7, -10.6], "200 °C": [-12.2, -12.1, -12.4, -12.1, -11.3], "400 °C": [-12.4, -12.3, -12.6, -12.2, -11.5]}}, "by_cell": {"cell 1": {"search": "The potential tried 74 windows and relaxed 90 hops among 122 sites, in 29,409 force calls. The path repeats after 13.3 Å. DFT was run at 11 of its 12 tops, and at 5 of rival paths.", "highest_top": {"energy_above_the_free_gas_eV": {"r²SCAN+rVV10": -0.13, "rev-vdW-DF2": -0.12, "PBE0-D3(BJ)": -0.15, "r²SCAN": -0.03}, "r²SCAN+rVV10": {"it_is": "the highest of a few structures that were relaxed across the path, as no saddle converged near the proposed one", "zero-point_energy_above_the_free_gas's_eV": 0.01, "gas's_wavenumbers_per_cm": ["soft", 30, 70, 90, 2190], "gas's_bonds_Å": [1.136], "nearest_contacts_Å": "C···H 2.85, O···H 3.10, O···H 3.19, C···H 3.19, O···H 3.27, C···H 3.31", "gas's_Bader_charge": -0.01, "from_its_centre_to_the_untouched_film's_nearest_atom_Å": 2.93, "film's_largest_move_Å": "H 0.15", "film's_strain_energy_eV": 0.0, "film's_bonds_changed": "none", "gas's_atoms_from_its_centre_Å": "O 0.36 0.31 0.11; C -0.48 -0.41 -0.15", "film's_atoms_within_4_Å_of_that_centre": "H -2.57 0.74 1.41; H 1.75 -0.92 -2.37; H -1.42 1.67 2.38; H 2.29 -2.03 -1.10; H 0.93 -2.48 -2.13; H -2.20 2.41 0.98; C -2.36 1.73 1.82; C 1.90 -1.98 -2.12; H 2.45 2.58 1.65; H -2.97 -2.47 -0.86"}}, "barrier_to_diffusion_eV": {"r²SCAN+rVV10": 0.11, "rev-vdW-DF2": 0.1, "PBE0-D3(BJ)": 0.1, "r²SCAN": 0.04}}, "cell 2": {"search": "The potential tried 76 windows and relaxed 80 hops among 120 sites, in 27,785 force calls. The path repeats after 12.7 Å. DFT was run at 6 of its 6 tops, and at 10 of rival paths.", "highest_top": {"energy_above_the_free_gas_eV": {"r²SCAN+rVV10": -0.14, "rev-vdW-DF2": -0.16, "PBE0-D3(BJ)": -0.18, "r²SCAN": -0.03}, "r²SCAN+rVV10": {"it_is": "the highest of a few structures that were relaxed across the path, as no saddle converged near the proposed one", "zero-point_energy_above_the_free_gas's_eV": 0.01, "gas's_wavenumbers_per_cm": [40, 40, 40, 90, 2190], "gas's_bonds_Å": [1.136], "nearest_contacts_Å": "C···H 2.77, C···H 2.84, O···H 2.94, O···H 3.21, O···H 3.30, C···H 3.32", "gas's_Bader_charge": 0.0, "from_its_centre_to_the_untouched_film's_nearest_atom_Å": 2.83, "film's_largest_move_Å": "H 0.13", "film's_strain_energy_eV": 0.0, "film's_bonds_changed": "none", "gas's_atoms_from_its_centre_Å": "O 0.36 0.30 0.13; C -0.48 -0.40 -0.17", "film's_atoms_within_4_Å_of_that_centre": "H 1.45 -2.45 0.19; H -2.90 0.28 1.01; H 2.46 2.02 1.27; H 3.22 -0.76 1.12; H -2.48 1.60 2.10; H 1.07 2.08 -2.84; H 1.21 2.52 2.41; C 1.94 -3.28 -0.33; C -3.29 0.93 1.79; H -2.00 -3.35 -0.25"}}, "barrier_to_diffusion_eV": {"r²SCAN+rVV10": 0.14, "rev-vdW-DF2": 0.11, "PBE0-D3(BJ)": 0.12, "r²SCAN": 0.09}, "the_step_across_that_top_in_r²SCAN+rVV10": {"gas's_move_Å": 2.1, "film's_largest_move_Å": 0.2, "smallest_ring_found_that_the_gas_passes_through": "our search found none, but can miss a large one", "top_above_the_minima_on_its_two_sides,_at_the_relaxations'_settings_eV": [0.05, 0.0]}}, "cell 3": {"search": "The potential tried 75 windows and relaxed 62 hops among 112 sites, in 26,881 force calls. The path repeats after 13.1 Å. DFT was run at 9 of its 9 tops, and at 7 of rival paths.", "highest_top": {"energy_above_the_free_gas_eV": {"r²SCAN+rVV10": -0.12, "rev-vdW-DF2": -0.12, "PBE0-D3(BJ)": -0.14, "r²SCAN": -0.03}, "r²SCAN+rVV10": {"it_is": "the highest of a few structures that were relaxed across the path, as no saddle converged near the proposed one", "zero-point_energy_above_the_free_gas's_eV": 0.01, "gas's_wavenumbers_per_cm": ["soft", 40, 60, 100, 2180], "gas's_bonds_Å": [1.136], "nearest_contacts_Å": "O···H 2.97, C···O 3.09, C···O 3.36, C···H 3.67, O···C 3.69, C···Si 3.88", "gas's_Bader_charge": -0.01, "from_its_centre_to_the_untouched_film's_nearest_atom_Å": 3.03, "film's_largest_move_Å": "H 0.15", "film's_strain_energy_eV": 0.0, "film's_bonds_changed": "none", "gas's_atoms_from_its_centre_Å": "O 0.34 0.08 -0.34; C -0.45 -0.11 0.46", "film's_atoms_within_4_Å_of_that_centre": "H -1.34 1.65 -2.22; O -2.13 -1.34 -1.82; O -1.68 -3.20 -0.04; C -2.39 1.43 -2.44; H -2.98 1.63 -1.55; Si -2.60 -0.31 -2.99"}}, "barrier_to_diffusion_eV": {"r²SCAN+rVV10": 0.08, "rev-vdW-DF2": 0.08, "PBE0-D3(BJ)": 0.08, "r²SCAN": 0.03}, "the_step_across_that_top_in_r²SCAN+rVV10": {"gas's_move_Å": 0.3, "film's_largest_move_Å": 0.1, "top_above_the_minima_on_its_two_sides,_at_the_relaxations'_settings_eV": [0.04, 0.04]}}, "cell 4": {"search": "The potential tried 75 windows and relaxed 72 hops among 127 sites, in 27,861 force calls. The path repeats after 12.6 Å. DFT was run at 5 of its 5 tops, and at 11 of rival paths.", "highest_top": {"energy_above_the_free_gas_eV": {"r²SCAN+rVV10": -0.11, "rev-vdW-DF2": -0.11, "PBE0-D3(BJ)": -0.13, "r²SCAN": -0.03}, "r²SCAN+rVV10": {"it_is": "the highest of a few structures that were relaxed across the path, as no saddle converged near the proposed one", "zero-point_energy_above_the_free_gas's_eV": 0.01, "gas's_wavenumbers_per_cm": ["soft", "soft", 40, 50, 2190], "gas's_bonds_Å": [1.136], "nearest_contacts_Å": "O···H 2.97, O···H 3.05, C···H 3.35, C···H 3.37, C···H 3.39, C···H 3.53", "gas's_Bader_charge": 0.0, "from_its_centre_to_the_untouched_film's_nearest_atom_Å": 3.02, "film's_largest_move_Å": "H 0.10", "film's_strain_energy_eV": 0.0, "film's_bonds_changed": "none", "gas's_atoms_from_its_centre_Å": "O 0.43 -0.20 0.09; C -0.58 0.27 -0.12", "film's_atoms_within_4_Å_of_that_centre": "H 0.05 -2.31 -1.98; H 2.28 -2.50 -0.69; H -0.15 -1.20 -3.35; C -0.52 -2.13 -2.90; H -1.57 -1.99 -2.64; H -2.00 0.78 -3.15; H -3.15 -0.19 -2.21; H -2.06 2.98 -1.45"}}, "barrier_to_diffusion_eV": {"r²SCAN+rVV10": 0.12, "rev-vdW-DF2": 0.1, "PBE0-D3(BJ)": 0.09, "r²SCAN": 0.04}, "the_step_across_that_top_in_r²SCAN+rVV10": {"gas's_move_Å": 6.1, "film's_largest_move_Å": 0.2, "smallest_ring_found_that_the_gas_passes_through": "our search found none, but can miss a large one", "top_above_the_minima_on_its_two_sides,_at_the_relaxations'_settings_eV": [0.03, 0.07]}}, "cell 5": {"search": "The potential tried 75 windows and relaxed 63 hops among 89 sites, in 21,766 force calls. The path repeats after 17.5 Å. DFT was run at 13 of its 15 tops, and at 3 of rival paths.", "highest_top": {"energy_above_the_free_gas_eV": {"r²SCAN+rVV10": -0.15, "rev-vdW-DF2": -0.18, "PBE0-D3(BJ)": -0.19, "r²SCAN": -0.04}, "r²SCAN+rVV10": {"it_is": "the highest of a few structures that were relaxed across the path, as no saddle converged near the proposed one", "zero-point_energy_above_the_free_gas's_eV": 0.01, "gas's_wavenumbers_per_cm": ["soft", 40, 40, 50, 2190], "gas's_bonds_Å": [1.135], "nearest_contacts_Å": "C···H 2.95, C···H 3.09, O···H 3.09, O···H 3.19, C···H 3.22, C···H 3.64", "gas's_Bader_charge": 0.0, "from_its_centre_to_the_untouched_film's_nearest_atom_Å": 3.24, "film's_largest_move_Å": "H 0.12", "film's_strain_energy_eV": 0.0, "film's_bonds_changed": "none", "gas's_atoms_from_its_centre_Å": "O 0.21 -0.32 0.30; C -0.28 0.42 -0.40", "film's_atoms_within_4_Å_of_that_centre": "H 0.44 2.75 1.70; H 0.49 1.47 2.93; H 0.49 -3.39 0.45; H -1.68 0.19 -3.15; H -1.68 2.52 -1.92; C 0.48 2.55 2.78"}}, "barrier_to_diffusion_eV": {"r²SCAN+rVV10": 0.08, "rev-vdW-DF2": 0.05, "PBE0-D3(BJ)": 0.06, "r²SCAN": 0.05}}}, "notes_on_the_results": {"doubts": ["The relaxations from the two sides of cell 1's highest top ended in about the same place, so DFT hasn't shown what it joins.", "The search in cell 1 stopped at its limit, so a lower path is more likely to have been missed there.", "Across cell 3's highest top the gas's centre moves only 0.3 Å, so there it only turns or shifts, and a lower path may avoid that.", "The search in cell 4 stopped at its limit, so a lower path is more likely to have been missed there.", "The relaxations from the two sides of cell 5's highest top ended in about the same place, so DFT hasn't shown what it joins.", "The search in cell 5 stopped at its limit, so a lower path is more likely to have been missed there."]}, "run_times": ["r²SCAN+rVV10 relaxation and vibrations of the free gas, in VASP (2 atoms): 667 s on 16 vCPUs (AMD EPYC).", "single points in r²SCAN+rVV10, then rev-vdW-DF2, then r²SCAN, then PBE0-D3(BJ), in VASP, 16 runs (2 to 146 atoms): 187 to 2,299 s each on 16 vCPUs (AMD EPYC, Intel Xeon).", "r²SCAN+rVV10 relaxation of the film alone, in VASP, 5 runs (144 atoms): 348 to 709 s each on 16 vCPUs (AMD EPYC, Intel Xeon).", "the search for sites and paths with the learned potential PET-MAD-S 1.6, 5 runs (146 atoms): 4,984 to 6,650 s each on 16 vCPUs (AMD EPYC, Intel Xeon).", "r²SCAN+rVV10 relaxation of the gas at a site, in VASP, 20 runs (146 atoms): 269 to 983 s each on 16 vCPUs (AMD EPYC, Intel Xeon).", "r²SCAN+rVV10 search for the saddle at a top, in VASP, 80 runs (146 atoms): 704 to 4,758 s each on 16 vCPUs (AMD EPYC, Intel Xeon).", "r²SCAN+rVV10 relaxations from both sides of the highest top, in VASP, 5 runs (146 atoms): 1,247 to 2,421 s each on 16 vCPUs (AMD EPYC, Intel Xeon).", "single points in r²SCAN+rVV10, in VASP, 10 runs (144 atoms): 378 to 589 s each on 16 vCPUs (AMD EPYC, Intel Xeon).", "r²SCAN+rVV10 vibrations of the gas in the held film, in VASP, 10 runs (146 atoms): 755 to 1,475 s each on 16 vCPUs (AMD EPYC, Intel Xeon)."]}